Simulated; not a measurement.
{"formula": "Er(SeO3)Cl", "space_group": "Pnma", "property": "phonon spectrum", "method": {"name": "harmonic phonons by finite displacements in r²SCAN", "program": "Our DFT code for the forces and phonopy 4.13 for the interpolation, with our own scripts for the force constants and sums", "known_error": "In our tests of r²SCAN on insulators without moments, the highest optical frequency at Γ, without any longitudinal shift, was typically 1.3% from the measured one (91 crystals) and the entropy at 298 K 1.2% (62), with nine in ten within about 6 and 4%, but one soft polar mode was 30% too low."}, "notes": ["The force constants are from frozen waves at 8 distinct wavevectors, on a superlattice that is at least 13 Å across.", "The LO–TO splitting is from Born charges and ε∞ found by perturbation theory in our DFT code with r²SCAN.", "The optical frequencies at Γ are without the shift of the longitudinal modes.", "The sums over the modes are given whether or not the crystal survives to each temperature, and leave out anharmonicity and thermal expansion.", "The sums also lack the part of the 4f electrons that are held in the core.", "An instability between the calculated wavevectors could be missed, as could a weak one to a uniform strain.", "The Debye temperature is that of a Debye spectrum with the same mean frequency, and can lie far from the usual one, which rests on the sound waves.", "The dispersion's lines are in the reciprocal axes of the conventional cell, and run from Γ up to the wave that doubles the primitive cell. A point with * is interpolated, which is least sure for the lowest branches, and can make a real mode imaginary. At ζ = 0 the longitudinal modes have their shift for that direction.", "Wavevectors q are in the reciprocal axes of the conventional cell.", "Our tests of these vibrations against measurement had no crystal with a partly filled 4f shell in the core.", "The remaining notes are on the crystal's structure and ground state.", "Er is calculated as trivalent, with its 4f electrons held in the core, so their moment and levels are left out. Its PAW file is pslibrary's, regenerated with an added f projector that was set by agreement with VASP.", "The gap in r²SCAN is usually too narrow, but the 4f levels that are left out, above all Pr's and Tb's, can really lie inside a wide gap, and make the real one narrower still."], "structure": {"cell": {"a": 7.248, "b": 6.869, "c": 8.715}, "sites": [["Er", "4c", 0.1014, 0.25, 0.0386], ["Se", "4c", 0.2107, 0.25, 0.6331], ["Cl", "4c", 0.4332, 0.25, 0.1856], ["O", "4c", 0.2501, 0.25, 0.8222], ["O", "8d", 0.1397, 0.572, 0.0693]], "relaxed_in": "r²SCAN", "starting_structure": "a measured one from the Crystallography Open Database"}, "values": {"has_imaginary_modes": false, "highest_frequency_cm-1": 912, "optical_frequencies_at_gamma_cm-1": [44, 62, 66, 67, 71, 76, 78, 85, 86, 87, 96, 101, 103, 104, 108, 108, 110, 112, 124, 140, 142, 145, 145, 147, 153, 161, 182, 186, 188, 195, 203, 204, 216, 217, 231, 233, 240, 241, 248, 248, 257, 288, 302, 306, 312, 337, 343, 353, 356, 425, 435, 442, 445, 505, 522, 523, 535, 656, 656, 710, 713, 738, 769, 789, 839, 863, 875, 879, 880], "highest_longitudinal_frequency_at_gamma_cm-1": 912, "frequencies_at_zone_boundary_cm-1": {"q = (1/2, 0, 0)": [28, 28, 49, 49, 58, 58, 73, 73, 77, 77, 82, 82, 98, 98, 100, 100, 111, 111, 122, 122, 126, 126, 134, 134, 142, 142, 151, 151, 170, 170, 190, 190, 191, 191, 216, 216, 226, 226, 237, 237, 242, 242, 265, 265, 296, 296, 310, 310, 338, 338, 355, 355, 436, 436, 448, 448, 511, 511, 548, 548, 656, 656, 711, 711, 751, 751, 823, 823, 871, 871, 879, 879], "q = (1/2, 0, 1/2)": [31, 31, 36, 36, 74, 74, 77, 77, 81, 81, 84, 84, 88, 88, 103, 103, 107, 107, 110, 110, 127, 127, 133, 133, 152, 152, 153, 153, 167, 167, 191, 191, 192, 192, 210, 210, 230, 230, 238, 238, 249, 249, 251, 251, 303, 303, 304, 304, 339, 339, 355, 355, 439, 439, 443, 443, 516, 516, 532, 532, 657, 657, 711, 711, 764, 764, 817, 817, 877, 877, 881, 881], "q = (0, 0, 1/2)": [33, 33, 49, 49, 70, 70, 76, 76, 83, 83, 85, 85, 93, 93, 99, 99, 103, 103, 108, 108, 122, 122, 136, 136, 144, 144, 145, 145, 167, 167, 191, 191, 194, 194, 210, 210, 232, 232, 242, 242, 253, 253, 268, 268, 294, 294, 312, 312, 338, 338, 355, 355, 429, 429, 444, 444, 511, 511, 533, 533, 656, 656, 711, 711, 773, 773, 817, 817, 874, 874, 899, 899], "q = (0, 1/2, 0)": [45, 45, 48, 48, 59, 59, 76, 76, 87, 87, 96, 96, 105, 105, 111, 111, 111, 111, 130, 130, 130, 130, 138, 138, 142, 142, 147, 147, 158, 158, 171, 171, 214, 214, 215, 215, 227, 227, 227, 227, 241, 241, 246, 246, 297, 297, 315, 315, 352, 352, 361, 361, 430, 430, 443, 443, 508, 508, 523, 523, 698, 698, 751, 751, 779, 779, 792, 792, 869, 869, 876, 876], "q = (0, 1/2, 1/2)": [46, 46, 59, 59, 71, 71, 79, 79, 90, 90, 92, 92, 94, 94, 110, 110, 113, 113, 126, 126, 128, 128, 135, 135, 150, 150, 155, 155, 158, 158, 163, 163, 203, 203, 218, 218, 226, 226, 237, 237, 243, 243, 246, 246, 301, 301, 314, 314, 353, 353, 360, 360, 427, 427, 444, 444, 508, 508, 523, 523, 702, 702, 732, 732, 765, 765, 804, 804, 869, 869, 891, 891], "q = (1/2, 1/2, 1/2)": [56, 56, 56, 56, 69, 69, 69, 69, 95, 95, 95, 95, 101, 101, 101, 101, 125, 125, 125, 125, 138, 138, 138, 138, 141, 141, 141, 141, 167, 167, 167, 167, 214, 214, 214, 214, 227, 227, 227, 227, 242, 242, 242, 242, 308, 308, 308, 308, 355, 355, 355, 355, 439, 439, 439, 439, 516, 516, 516, 516, 712, 712, 712, 712, 787, 787, 787, 787, 876, 876, 876, 876], "q = (1/2, 1/2, 0)": [60, 60, 60, 60, 66, 66, 66, 66, 94, 94, 94, 94, 114, 114, 114, 114, 122, 122, 122, 122, 128, 128, 128, 128, 147, 147, 147, 147, 163, 163, 163, 163, 213, 213, 213, 213, 228, 228, 228, 228, 244, 244, 244, 244, 307, 307, 307, 307, 356, 356, 356, 356, 440, 440, 440, 440, 516, 516, 516, 516, 714, 714, 714, 714, 787, 787, 787, 787, 872, 872, 872, 872]}, "dispersion_cm-1": {"(ζ, 0, 0)": {"ζ = 0": [0, 0, 0, 44, 62, 66, 67, 71, 76, 78, 85, 87, 96, 97, 101, 103, 104, 108, 109, 110, 112, 124, 140, 142, 145, 145, 147, 154, 161, 182, 186, 188, 195, 203, 216, 217, 221, 233, 234, 240, 241, 248, 257, 270, 288, 302, 306, 312, 337, 343, 353, 356, 425, 442, 445, 455, 505, 523, 535, 560, 656, 656, 710, 713, 738, 769, 807, 839, 865, 875, 879, 880], "ζ = 1/4*": [14, 31, 32, 40, 63, 63, 69, 72, 74, 81, 84, 86, 91, 97, 100, 104, 106, 114, 117, 117, 118, 120, 140, 140, 145, 147, 147, 148, 161, 183, 183, 187, 193, 200, 216, 220, 220, 232, 234, 241, 241, 244, 260, 268, 290, 303, 305, 313, 337, 340, 354, 356, 429, 441, 445, 453, 506, 518, 540, 556, 656, 656, 710, 712, 741, 763, 813, 834, 866, 876, 878, 879], "ζ = 1/2": [28, 28, 49, 49, 58, 58, 73, 73, 77, 77, 82, 82, 98, 98, 100, 100, 111, 111, 122, 122, 126, 126, 134, 134, 142, 142, 151, 151, 170, 170, 190, 190, 191, 191, 216, 216, 226, 226, 237, 237, 242, 242, 265, 265, 296, 296, 310, 310, 338, 338, 355, 355, 436, 436, 448, 448, 511, 511, 548, 548, 656, 656, 711, 711, 751, 751, 823, 823, 871, 871, 879, 879]}, "(0, ζ, 0)": {"ζ = 0": [0, 0, 0, 44, 62, 66, 67, 71, 76, 78, 85, 86, 87, 96, 101, 104, 108, 108, 110, 112, 119, 124, 140, 142, 145, 145, 147, 153, 177, 182, 186, 188, 195, 203, 204, 216, 217, 231, 233, 240, 241, 248, 248, 257, 288, 302, 306, 323, 337, 353, 356, 358, 425, 435, 442, 445, 505, 522, 523, 535, 656, 710, 713, 738, 767, 769, 789, 839, 863, 875, 879, 880], "ζ = 1/4*": [19, 25, 56, 59, 65, 66, 68, 74, 80, 81, 86, 89, 91, 104, 105, 106, 110, 111, 112, 116, 125, 128, 132, 141, 141, 141, 154, 158, 164, 174, 177, 179, 202, 209, 210, 217, 221, 230, 230, 237, 240, 243, 245, 253, 292, 301, 309, 321, 343, 356, 357, 360, 426, 433, 442, 444, 505, 516, 522, 529, 671, 713, 727, 751, 765, 771, 786, 827, 864, 875, 876, 879], "ζ = 1/2": [45, 45, 48, 48, 59, 59, 76, 76, 87, 87, 96, 96, 105, 105, 111, 111, 111, 111, 130, 130, 130, 130, 138, 138, 142, 142, 147, 147, 158, 158, 171, 171, 214, 214, 215, 215, 227, 227, 227, 227, 241, 241, 246, 246, 297, 297, 315, 315, 352, 352, 361, 361, 430, 430, 443, 443, 508, 508, 523, 523, 698, 698, 751, 751, 779, 779, 792, 792, 869, 869, 876, 876]}, "(0, 0, ζ)": {"ζ = 0": [0, 0, 0, 44, 62, 66, 70, 71, 76, 78, 85, 86, 87, 96, 101, 103, 104, 108, 108, 111, 112, 124, 140, 144, 145, 145, 147, 153, 161, 182, 186, 188, 195, 203, 204, 216, 231, 233, 240, 241, 248, 248, 257, 286, 288, 302, 306, 312, 337, 343, 353, 356, 425, 435, 444, 445, 505, 522, 523, 541, 656, 656, 710, 713, 769, 789, 795, 839, 863, 879, 880, 912], "ζ = 1/4*": [19, 27, 41, 45, 63, 70, 74, 75, 76, 81, 83, 85, 89, 95, 96, 97, 102, 105, 108, 119, 123, 128, 130, 137, 139, 147, 149, 151, 162, 177, 183, 192, 195, 200, 206, 214, 231, 233, 241, 242, 247, 256, 256, 280, 290, 299, 308, 313, 337, 341, 354, 356, 426, 433, 444, 445, 506, 517, 528, 539, 656, 656, 710, 712, 768, 783, 803, 832, 868, 878, 887, 909], "ζ = 1/2": [33, 33, 49, 49, 70, 70, 76, 76, 83, 83, 85, 85, 93, 93, 99, 99, 103, 103, 108, 108, 122, 122, 136, 136, 144, 144, 145, 145, 167, 167, 191, 191, 194, 194, 210, 210, 232, 232, 242, 242, 253, 253, 268, 268, 294, 294, 312, 312, 338, 338, 355, 355, 429, 429, 444, 444, 511, 511, 533, 533, 656, 656, 711, 711, 773, 773, 817, 817, 874, 874, 899, 899]}}, "density_of_states": {"bin_width_cm-1": 50, "percent_of_modes": [3, 16, 18, 9, 14, 3, 6, 4, 6, 0, 6, 0, 0, 2, 3, 3, 2, 6, 0]}, "mean_frequency_cm-1": 308, "mean_frequency_by_element_cm-1": {"Er": 132, "Se": 260, "Cl": 147, "O": 436}, "debye_temperature_of_the_mean_frequency_K": 591, "widest_gap_cm-1": 96, "branch_groups": [{"branches": 48, "range_cm-1": [0, 323], "kinetic_energy_percent": {"O": 32, "Cl": 25, "Er": 25, "Se": 19}}, {"branches": 4, "range_cm-1": [337, 362], "kinetic_energy_percent": {"O": 92}}, {"branches": 4, "range_cm-1": [425, 455], "kinetic_energy_percent": {"O": 78, "Se": 20}}, {"branches": 4, "range_cm-1": [505, 560], "kinetic_energy_percent": {"O": 84, "Se": 16}}, {"branches": 8, "range_cm-1": [656, 839], "kinetic_energy_percent": {"O": 87, "Se": 13}}, {"branches": 4, "range_cm-1": [863, 912], "kinetic_energy_percent": {"O": 91}}], "zero_point_energy_meV_per_atom": 57.2, "vibrational_free_energy_meV_per_atom": {"50 K": 57, "100 K": 54, "200 K": 39, "298 K": 16, "600 K": -93, "1000 K": -294}, "vibrational_entropy_J_per_K_mol_atoms": {"50 K": 3.1, "100 K": 9.0, "200 K": 19.0, "298 K": 26.5, "600 K": 41.8, "1000 K": 53.9}, "isochoric_heat_capacity_J_per_K_mol_atoms": {"50 K": 5.7, "100 K": 11.5, "200 K": 17.2, "298 K": 20.0, "600 K": 23.3, "1000 K": 24.3}, "isochoric_specific_heat_at_298_K_J_per_g_K": 0.365, "mean_on_site_force_constant_N_per_m": {"Er": 224, "Se": 548, "Cl": 57, "O": 244}, "rms_displacement_along_one_axis_at_298_K_Å": {"Er": 0.086, "Se": 0.095, "Cl": 0.143, "O": 0.122}, "rms_displacement_along_one_axis_at_0_K_Å": {"Er": 0.033, "Se": 0.04, "Cl": 0.064, "O": 0.064}, "rms_displacement_by_axis_at_298_K_Å": {"Er": {"a": 0.099, "b": 0.077, "c": 0.081}, "Se": {"a": 0.094, "b": 0.095, "c": 0.096}, "Cl": {"a": 0.125, "b": 0.178, "c": 0.117}, "O": {"a": 0.133, "b": 0.108, "c": 0.122}}}, "ground_state": {"method": "r²SCAN", "program": "our DFT code", "energy_above_hull_meV_per_atom": 0, "magnetic_order_without_4f_moments": "none"}, "notes_on_the_results": {"notes": ["The zone's boundary is listed only where a wave doubles the cell. The softest mode there has 50% of its kinetic energy on Er, 25% on Se, 14% on O and 10% on Cl, and moves the atoms mostly along b."]}, "run_times": {"this_property": ["Our DFT code, r²SCAN single point (24 atoms, 32 k-points): 22 s on 4 vCPUs (AMD EPYC).", "Our DFT code, r²SCAN single point, 91 runs: from 10 s (24 atoms, 32 k-points) to 48 s (48 atoms, 16 k-points) on 16 vCPUs (AMD EPYC), summing to 47 min.", "Our DFT code, r²SCAN DFPT permittivity and Born charges with their ground state (24 atoms, 24 k-points, 96-point k-mesh for the field's response in a reduced basis): 3.2 min on 16 vCPUs (AMD EPYC).", "phonopy, phonon spectrum and thermal properties from given force constants (24 atoms): 4 s on 4 vCPUs (AMD EPYC).", "phonopy, phonon density of states from given force constants (24 atoms): 3 s on 4 vCPUs (AMD EPYC).", "phonopy, phonon dispersion from given force constants (24 atoms): 2 s on 4 vCPUs (AMD EPYC).", "Together these used 13 vCPU-hours."]}}